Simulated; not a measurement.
{"material": "amorphous Al₄₁Ca₂₇Ge₂₁Si₁₁ oxide", "family": "silicate glasses and oxynitrides", "design": {"base": "Al", "second": "Ca", "second_percent": 27, "third": "Si", "third_percent": 11, "fourth": "Ge", "fourth_percent": 21, "nitrogen": 0}, "nominal_atomic_percent": {"Al": 16.24, "Ca": 10.69, "Ge": 8.32, "O": 60.4, "Si": 4.36}, "method": "One cell of this glass, which learned potentials quenched from the melt and DFT then relaxed. One cell's values scatter about the glass's. Springs kept the hot anions from pairing. So fast a quench leaves more disorder than a real glass has, and the composition may really crystallise or unmix. VASP then calculated the cells in r²SCAN+rVV10 at one k-point, without spin. A cell counts as relaxed if no force is over 0.15 eV/Å. A learned potential proposes how the ions follow a strain or a field, and directions in which it slides are pinned. That can leave one cell's modulus a fifth too high. The moduli are Voigt's averages, an upper bound. Neighbours are counted within 1.32 times the cation's usual distance to its three nearest anions, and their means are over the cations. The mean bond length averages each kind of bond's median. The formation energy is from the elements' crystals and molecules, whose runs had their own cutoff and k-meshes, with no correction. The electrons' responses are plain r²SCAN's. The spectrum is of independent electrons on a finer mesh, with the empty bands raised by HSE06's shift. Tauc's line is fitted where α is 30,000 to 200,000 per cm, and no gap is given where it ends well below the cells' lowest transitions. The index is at 633 nm, from ε∞ in a finite field, with that spectrum's dispersion.", "check_against_measurements": {"summary": "Against measurements on dense films and bulk glasses of oxides and oxynitrides, this method's mean error, and its root-mean-square error in a change, were: density 1% low and 5% (45 cases); Young's modulus 18% low and 21% (29 cases); index 1% high and 3% (34 cases); dielectric constant κ 3% low and 37% (76 cases); Tauc gap 13% low and 23% (31 cases, and 1 with no value). Over amorphous materials of all sorts, they were 1% high and 2% for 50 bond lengths, and 1% high and 13% for 53 coordination numbers. No formation energy or thermal conductivity was compared.", "properties": {"density": {"bar": "met", "least_change_taken_as_resolved": "12%"}, "Young's modulus": {"bar": "missed, with an error in a change of 21% (23% among films), against a bar of 11% and 64% for predicting no change", "least_change_taken_as_resolved": "26%"}, "refractive index": {"bar": "missed, with an error in a change of 4.1% among films, against a bar of 3.5% and 19% for predicting no change", "least_change_taken_as_resolved": "7%"}, "dielectric constant κ": {"bar": "missed, with an error in a change of 37% (45% among films), against a bar of 15% and 90% for predicting no change", "least_change_taken_as_resolved": "45%"}, "Tauc gap": {"bar": "missed, with an error in a change of 23%, against a bar of 9% and 39% for predicting no change", "least_change_taken_as_resolved": "26%"}, "mean bond length": {"bar": "missed, with an error in a change of 2.7% among films, against a bar of 2% and 22% for predicting no change", "least_change_taken_as_resolved": "4%"}, "mean coordination number": {"bar": "missed, with an error in a change of 13% (15% among films), against a bar of 10% and 69% for predicting no change", "least_change_taken_as_resolved": "17%"}}}, "atoms_in_the_cell": {"Al": 16, "Ca": 10, "Ge": 8, "O": 58, "Si": 4}, "density_g_per_cm3": 3.241, "youngs_modulus_gpa": 97.234, "mean_coordination": 4.763, "mean_bond_length_angstrom": 1.983, "formation_energy_ev_per_atom": -2.917, "static_dielectric_constant": 8.051, "refractive_index": 1.669, "tauc_gap_ev": 5.111, "bulk_modulus_gpa": 76.61, "shear_modulus_gpa": 37.733, "electronic_dielectric_constant": 2.737, "hse06_gap_between_levels_at_gamma_ev": 5.251, "failures": [], "structure_from_the_learned_potential": {"cubic_cell_side_angstrom": 10.81, "positions_angstrom": {"Al": [[8.929, 1.154, 0.154], [7.923, 4.927, 1.962], [5.189, 10.3, 6.545], [6.944, 4.52, 4.771], [4.483, 5.423, 6.814], [8.393, 7.956, 2.347], [7.036, 2.064, 6.505], [10.479, 2.764, 2.544], [7.485, 4.989, 7.417], [3.772, 2.093, 10.01], [10.738, 5.796, 1.61], [2.185, 4.647, 3.241], [8.922, 9.041, 10.756], [5.208, 0.608, 1.773], [10.789, 10.445, 2.015], [2.3, 7.16, 9.324]], "Ca": [[0.331, 8.931, 7.544], [5.116, 6.741, 3.875], [4.876, 5.528, 10.126], [6.373, 0.493, 9.219], [9.553, 2.959, 8.515], [7.909, 1.615, 3.252], [7.042, 7.832, 8.312], [2.857, 9.93, 4.473], [10.494, 5.64, 6.176], [3.987, 2.494, 5.339]], "Ge": [[0.4, 0.861, 4.809], [5.572, 8.581, 0.6], [2.788, 1.789, 2.385], [0.558, 10.804, 9.999], [2.816, 7.128, 1.825], [9.917, 6.294, 9.515], [2.266, 4.175, 8.168], [8.738, 10.361, 6.468]], "O": [[7.114, 2.779, 4.912], [0.561, 10.307, 3.66], [5.358, 2.905, 9.978], [1.049, 7.096, 1.883], [7.928, 2.426, 10.304], [3.441, 10.157, 6.803], [9.597, 1.012, 1.777], [8.721, 7.485, 9.922], [3.436, 5.609, 2.475], [2.035, 1.225, 5.173], [6.442, 10.643, 2.862], [10.368, 5.227, 10.792], [9.613, 9.077, 1.658], [6.813, 5.281, 3.225], [3.54, 3.868, 7.002], [9.082, 6.324, 2.133], [3.706, 6.769, 5.94], [3.719, 1.675, 0.895], [3.896, 0.587, 3.079], [1.081, 7.566, 5.956], [10.164, 2.142, 4.231], [0.603, 4.374, 2.467], [7.264, 8.306, 1.06], [5.953, 5.779, 7.862], [6.825, 4.596, 0.562], [5.495, 7.641, 9.98], [10.383, 1.45, 9.991], [1.714, 5.408, 4.753], [3.947, 0.587, 9.093], [2.55, 3.229, 9.594], [8.137, 5.309, 5.814], [5.512, 1.215, 6.479], [1.483, 0.173, 8.498], [10.448, 0.008, 6.184], [5.296, 10.294, 0.411], [7.857, 10.574, 4.929], [6.163, 9.685, 7.784], [10.33, 9.456, 9.658], [0.587, 6.939, 8.81], [5.334, 4.816, 5.377], [7.377, 8.244, 3.752], [1.101, 1.752, 2.164], [6.314, 2.036, 1.502], [2.945, 6.768, 0.073], [8.9, 3.51, 2.204], [2.765, 7.767, 3.809], [8.205, 0.972, 7.339], [5.372, 9.45, 4.985], [9.02, 5.402, 8.271], [8.871, 8.769, 7.071], [3.095, 5.794, 8.461], [8.074, 10.54, 10.473], [4.446, 8.057, 1.91], [1.218, 10.395, 0.734], [3.121, 3.19, 3.365], [0.632, 4.118, 7.626], [2.673, 8.803, 8.876], [7.371, 3.304, 7.669]], "Si": [[2.29, 6.905, 5.137], [2.987, 10.305, 8.359], [6.598, 3.019, 0.231], [6.723, 9.682, 4.111]]}}, "structure_relaxed_by_dft": {"cubic_cell_side_angstrom": 10.793, "positions_angstrom": {"Al": [[8.915, 1.152, 0.15], [7.909, 4.922, 1.956], [5.186, 10.276, 6.528], [6.925, 4.509, 4.752], [4.464, 5.419, 6.815], [8.393, 7.939, 2.35], [7.025, 2.059, 6.489], [10.458, 2.758, 2.538], [7.462, 4.981, 7.402], [3.761, 2.1, 9.99], [10.726, 5.779, 1.599], [2.182, 4.639, 3.232], [8.911, 9.027, 10.748], [5.196, 0.607, 1.761], [10.788, 10.426, 2.019], [2.303, 7.158, 9.314]], "Ca": [[0.339, 8.925, 7.535], [5.109, 6.728, 3.88], [4.868, 5.524, 10.116], [6.377, 0.509, 9.189], [9.53, 2.95, 8.494], [7.894, 1.599, 3.244], [7.033, 7.812, 8.309], [2.859, 9.913, 4.475], [10.452, 5.652, 6.16], [3.978, 2.497, 5.333]], "Ge": [[0.398, 0.856, 4.812], [5.573, 8.576, 0.603], [2.777, 1.778, 2.377], [0.572, 10.79, 9.989], [2.815, 7.131, 1.833], [9.905, 6.283, 9.498], [2.247, 4.178, 8.16], [8.714, 10.328, 6.475]], "O": [[7.108, 2.772, 4.898], [0.564, 10.278, 3.666], [5.344, 2.91, 9.962], [1.042, 7.081, 1.886], [7.916, 2.425, 10.286], [3.441, 10.131, 6.791], [9.58, 0.998, 1.771], [8.709, 7.469, 9.924], [3.437, 5.599, 2.47], [2.037, 1.221, 5.181], [6.427, 10.618, 2.847], [10.362, 5.202, 10.768], [9.611, 9.063, 1.662], [6.791, 5.282, 3.211], [3.524, 3.859, 6.995], [9.074, 6.307, 2.123], [3.697, 6.762, 5.927], [3.713, 1.669, 0.888], [3.889, 0.574, 3.07], [1.069, 7.565, 5.941], [10.143, 2.14, 4.226], [0.605, 4.353, 2.451], [7.267, 8.309, 1.066], [5.935, 5.771, 7.857], [6.817, 4.599, 0.558], [5.496, 7.626, 9.968], [10.372, 1.455, 9.976], [1.704, 5.402, 4.74], [3.952, 0.604, 9.064], [2.534, 3.24, 9.597], [8.115, 5.297, 5.797], [5.502, 1.206, 6.455], [1.487, 0.184, 8.48], [10.424, 0.006, 6.189], [5.288, 10.288, 0.391], [7.837, 10.557, 4.929], [6.18, 9.673, 7.758], [10.323, 9.439, 9.652], [0.593, 6.934, 8.795], [5.323, 4.809, 5.379], [7.377, 8.223, 3.757], [1.085, 1.726, 2.167], [6.301, 2.039, 1.505], [2.944, 6.764, 0.079], [8.877, 3.499, 2.2], [2.758, 7.758, 3.793], [8.182, 0.968, 7.341], [5.359, 9.423, 4.973], [8.992, 5.409, 8.253], [8.869, 8.727, 7.068], [3.094, 5.795, 8.441], [8.063, 10.522, 10.442], [4.456, 8.057, 1.92], [1.24, 10.368, 0.741], [3.116, 3.181, 3.356], [0.611, 4.126, 7.613], [2.682, 8.799, 8.876], [7.355, 3.297, 7.655]], "Si": [[2.28, 6.897, 5.127], [2.989, 10.298, 8.345], [6.587, 3.022, 0.23], [6.713, 9.66, 4.099]]}}, "run_times": ["melt and quench on the learned potential PET-MAD-S 1.6 (with VASP's single points, to correct its pressure), 6 runs (96 to 101 atoms): 6,044 to 7,445 s each on 4 vCPUs (AMD EPYC).", "r²SCAN+rVV10 relaxation in VASP, 6 runs (96 to 101 atoms): 438 to 853 s each on 16 vCPUs (AMD EPYC, Intel Xeon).", "r²SCAN response to a field in VASP, 4 runs (96 to 101 atoms): 1,383 to 2,204 s each on 16 vCPUs (AMD EPYC, Intel Xeon).", "r²SCAN+rVV10 force constants in VASP, 4 runs (96 to 101 atoms): 1,216 to 1,330 s each on 16 vCPUs (AMD EPYC, Intel Xeon).", "r²SCAN+rVV10 elastic constants in VASP, 6 runs (96 to 101 atoms): 1,458 to 2,169 s each on 16 vCPUs (AMD EPYC, Intel Xeon).", "HSE06 levels in VASP, 4 runs (96 to 101 atoms): 179 to 281 s each on 16 vCPUs (AMD EPYC, Intel Xeon).", "r²SCAN optical spectrum in VASP, 4 runs (96 to 101 atoms): 698 to 1,177 s each on 16 vCPUs (AMD EPYC, Intel Xeon)."]}